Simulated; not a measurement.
{"formula": "FeTc2F8", "space_group": "P-1", "property": "effective masses", "method": {"name": "r²SCAN+U without spin–orbit coupling or phonons, as the bare bands' conductivity masses, averaged over each edge's carriers at 300 K", "program": "The DFT code and BoltzTraP2 26.3.1"}, "notes": ["A carrier's mass is the harmonic mean over directions.", "The distance to the next band is the least at one k-point, among the states within 0.1 eV of the edge.", "The moments are held in their order, which a real crystal may have lost at 300 K. Another order, even of nearly the same energy, can halve or double a heavy mass.", "Values are capped at 50 mₑ. A heavier mass is only rough, and the interpolation's noise can make it far too light.", "These masses can depend strongly on the U, and with the same U two codes differed by a quarter in one of our tests. Real carriers in such a crystal may hop as small polarons, which are left out.", "The remaining notes are on the crystal's structure and ground state.", "r²SCAN+U can choose the wrong magnetic order, or give one to a crystal that really has none."], "caution": "Some of these results are doubtful; see the notes after them.", "structure": {"cell": {"a": 5.286, "b": 5.333, "c": 5.43, "alpha": 80.85, "beta": 87.23, "gamma": 81.77}, "sites": [["Fe", "1a", 0, 0, 0], ["Tc", "2i", 0.1943, 0.4307, 0.4534], ["F", "2i", 0.1416, 0.1551, 0.2716], ["F", "2i", 0.2192, 0.6516, 0.1345], ["F", "2i", 0.2591, 0.1736, 0.7486], ["F", "2i", 0.3573, 0.6656, 0.6098]], "relaxed_in": "r²SCAN+U (U = 2.5 eV on Fe)", "starting_structure": "a calculated one from the Alexandria database"}, "values": {"electron_mass_mₑ": "over 50", "electron_masses_by_direction_mₑ": {"at 24° from [110]": "over 50", "at 23° from the normal to the ab plane": "over 50", "at 24° from [1−1−1]": "over 50"}, "electron_density_of_states_mass_mₑ": 32, "effective_density_of_conduction_states_at_300_K_per_cm3": 4.4e+21, "distance_to_the_next_conduction_band_of_its_spin_eV": 0.0, "hole_mass_mₑ": "over 50", "hole_masses_by_direction_mₑ": {"at 2° from b": "over 50", "at 6° from the normal to the bc plane": "over 50", "at 4° from the normal to the ab plane": "over 50"}, "hole_density_of_states_mass_mₑ": 30, "effective_density_of_valence_states_at_300_K_per_cm3": 4.2e+21, "distance_to_the_next_valence_band_of_its_spin_eV": 0.85}, "ground_state": {"method": "r²SCAN+U", "program": "dft", "energy_above_hull_meV_per_atom": 14, "magnetic_order": "antiferromagnetic"}, "notes_on_the_results": {"notes": ["Electrons: 73 mₑ at 24° from [110], 140 at 23° from the normal to the ab plane and 250 at 24° from [1−1−1], with a harmonic mean of 120. Their density-of-states mass, with all bands and valleys, is 31.6 mₑ. At the edge's own wavevector, the next band of its spin lies 0.05 eV higher. Among the states within 0.1 eV of the edge, that vertical distance falls to zero.", "Holes: 110 mₑ at 2° from b, 1600 at 6° from the normal to the bc plane and 2500 at 4° from the normal to the ab plane, with a harmonic mean of 290. Their density-of-states mass, with all bands and valleys, is 30.3 mₑ. At the edge's own wavevector, the next band of its spin lies 0.87 eV lower. Among the states within 0.1 eV of the edge, that vertical distance falls to about 0.85 eV.", "The magnetic cell is twice as large as the crystal's primitive cell. That folds the bands, so the next band can be the same one, brought from another wavevector.", "The remaining notes are on the crystal's structure and ground state.", "The crystal's relaxation began in space group C2/m with 11 atoms in the primitive cell, and didn't keep that symmetry.", "The crystal has moments on Tc, which has no U, and in our tests on such compounds the gap in r²SCAN+U was typically a third of HSE06's."], "on_the_method": {"known_error": "We have no test on magnets or on bands as narrow as its electrons' and holes', whose masses depend strongly on the functional and the U, and whose real carriers often hop as small polarons."}}, "run_times": {"this_property": ["r²SCAN+U single point with band energies, 4 runs (22 atoms, 147 k-points, spin-polarised): from 37 s to 84 s (both of those: bands at 320 k-points) on 16 vCPUs, summing to 3.4 min.", "BoltzTraP2, band interpolation and Boltzmann transport (22 atoms, 14 bands, 98 irreducible k-points): 6 s on 4 vCPUs (Intel Xeon).", "Together these used 55 vCPU-minutes."]}}